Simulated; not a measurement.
{"step": "Mo((CH3)3CNH2)((CH3)3CN)N* → Mo((CH3)3CN)N* + (CH3)3CNH2*", "face": "β-Mo₂N(001)", "about": "Part of a network of reactions for the thermal atomic layer deposition of Mo2N on itself. The slab was cut from the crystal at rev-vdW-DF2's lattice (a = 4.244, c = 7.987 Å), and is 10.3 Å thick, with its lowest 67% of atoms held and Mo and N outermost. In rev-vdW-DF2 it had the lowest surface energy of 12 endings with the film's own formula, of 8 low-index faces that aren't polar, each in its smallest cell. In rev-vdW-DF2's tests of this slab with Cl, CO and an adatom, a finer k-mesh than the energies' moved an energy of adsorption by up to 0.03 eV (1.3%), a wider cell (where the site was the same) by 0.01 eV (0.4%), and more held layers by 0.01 eV (0.6%), where the percentages are of those energies' mean size. In rev-vdW-DF2 3.5% of the bulk crystal's phonon modes are imaginary, down to 125i cm⁻¹, so it may distort, though this slab didn't. By that functional's static energies this ending would take up more N wherever the film is stable, so a lone fragment here binds to a face that would probably be partly covered. Vibrations are taken on a rigid slab, so by the reduced mass the stretch of a bond to one of its N, other than H's, can be a quarter or more too low. The film is taken to be this form of the crystal, though it may grow in another, or be amorphous.", "method": "Plane-wave PAW DFT in our DFT code. rev-vdW-DF2 made the structures and vibrations, from starts that learned potentials proposed, and r²SCAN+rVV10, optB88-vdW and RPBE are single points on those structures. optB88-vdW is close kin to rev-vdW-DF2, so their agreement shows little, and RPBE has no dispersion, so it binds large fragments too weakly. A star marks what is adsorbed. Each fragment is alone in its cell on a clean face, where a film that grows is crowded and rough. Energies are electronic, with no zero-point energy unless they say so. The slab is Mo108N54, with its lowest 108 atoms held, in a cell of 1.62 nm² by 30 Å, with a dipole correction. Its k-mesh is 2×2 shifted for structures and 2×2 shifted for energies, which are extrapolated from a Gaussian smearing of 0.2 eV. Each energy had a search for lower electronic states. rev-vdW-DF2's also tested for a magnet, and the other methods have spin only where it found one. Wavenumbers are with the slab held still, so by the reduced mass the stretch of a bond to one of its atoms is too low, by up to about half where that atom is much the lighter. Reactants and products are each at their lowest found, and apart, from runs that aren't among those timed here. Atoms count as bonded within 1.22 times the sum of their covalent radii plus 0.1 Å, and hollows of different stacking aren't told apart.", "search": "The learned potential PET-MAD began 18 scans and 40 guesses with the bonds half made, and refined the lowest, which it also tried at 24 other places. Another learned potential climbed from 32 copies of the lowest tops. DFT tried 4 of the lowest paths, and a lower one may exist. Moves between sites and conformers are taken to be faster than the step. One calculator jumped between all these structures, which is the likely cause of any warning on its trajectory's energy.", "known_errors": ["Against 15 barriers of small molecules on Ru, Rh, Ir and NiAl, derived from measurements (three are those of functionals that match molecular beams, one of them RPBE), the mean absolute error was 0.41 eV (46% of the mean size) in rev-vdW-DF2, 0.50 (55%) in r²SCAN+rVV10, 0.35 (39%) in optB88-vdW and 0.16 (18%) in RPBE. On average rev-vdW-DF2 put the 7 from the gas 0.56 eV (77%) too low, the 5 splittings on the surface 0.29 eV (31%) too low and the 3 recombinations 0.28 eV (22%) too high. In rev-vdW-DF2, 29 differences between them of over 0.2 eV (0.87 on average) were 58% off, and 86% had the right sign. So rev-vdW-DF2 missed our pass mark (0.2 eV and 25%, with differences under 50% off and 85% right in sign). RPBE met it. Trends between faces are barely tested. No measured case had a halogen, a precursor or a large ligand, or was on Mo or a silicide.", "In all 26 whole reactions that were checked against tabulated enthalpies (of metal halides, carbonyls and RuO₄), all four methods put the way from the gaseous precursor to the film too far uphill, by a mean 1.6 to 1.9 eV a molecule (47% to 57% of the mean size). Their spread doesn't show this error, and how it's shared among the steps is unknown.", "A random 162 steps were searched again on PET-MAD alone, about three times as hard and from another seed. In rev-vdW-DF2 its top was over 0.1 eV lower (about 14% of a typical barrier) in 24, and that much higher in 11. Only 10 of the lower ones were converged saddles that lead to the products, and those were at most 0.5 eV lower.", "As a test of the program alone, VASP made r²SCAN+rVV10 single points on the same structures for 1099 steps of smaller fragments without spin. Its barriers differed from our DFT code's by a mean 0.004 eV (0.6% of their mean size), and by at most 0.03."], "outcome": "The top is a saddle that was converged on DFT's forces, with a negative curvature along its mode. DFT relaxations from its two sides gave the structures before and after it. Those could stop at 0.05 eV/Å, so either may be a shelf and no true minimum.", "top_above_the_reactants_eV": {"rev-vdW-DF2": 1.05, "r²SCAN+rVV10": 1.1, "optB88-vdW": 1.04, "RPBE": 0.99, "range": "0.11 eV, 11% of their mean size (0.06 eV without RPBE)"}, "reaction_energy_eV": {"rev-vdW-DF2": 0.01, "r²SCAN+rVV10": -0.08, "optB88-vdW": 0.03, "RPBE": 0.16, "range": "0.24 eV, of values near zero (0.11 eV without RPBE)", "signs": "differ, but only by RPBE's"}, "rates": {"about": "By transition-state theory, at kT/h over the highest in free energy of the top and the two sides, with no tunnelling, diffusion or count of equivalent paths. Where two fragments meet, a constant is per site, and is to be multiplied by both coverages. The adsorbate's atoms vibrate harmonically on a rigid slab, with imaginary modes and those under 50 cm⁻¹ raised to that, which understates the entropy of what is loosely bound.", "°C": [200, 300, 400], "forward": {"rev-vdW-DF2_zero_point_change_to_the_top_eV": -0.07, "rev-vdW-DF2_prefactor_over_the_top_at_300_°C_per_s": "3.3e+13", "log10_rate_constant_per_s": {"rev-vdW-DF2": [3.0, 4.9, 6.3], "r²SCAN+rVV10": [2.5, 4.5, 5.9], "optB88-vdW": [3.1, 5.0, 6.3], "RPBE": [3.7, 5.5, 6.7], "range": [1.2, 1.0, 0.8], "range_without_RPBE": [0.6, 0.5, 0.4]}}, "backward": {"rev-vdW-DF2_zero_point_change_to_the_top_eV": -0.04, "rev-vdW-DF2_prefactor_over_the_top_at_300_°C_per_s": "4.0e+13", "log10_rate_constant_per_s": {"rev-vdW-DF2": [2.9, 4.8, 6.2], "r²SCAN+rVV10": [1.5, 3.7, 5.2], "optB88-vdW": [3.2, 5.1, 6.4], "RPBE": [5.2, 6.7, 7.8], "range": [3.7, 3.0, 2.6], "range_without_RPBE": [1.7, 1.4, 1.2]}}}, "in_rev-vdW-DF2": {"apart": {"Mo((CH3)3CNH2)((CH3)3CN)N*": "Mo to 3 Mo; N to 1 Mo; N to 2 Mo", "Mo((CH3)3CN)N*": "Mo to 4 Mo; N to 1 Mo (×2)", "(CH3)3CNH2*": "N to 1 Mo"}, "along_the_path": {"before": {"eV_against_the_top_on_the_structures_mesh": -1.05, "parting_Mo1–N15_Å": 2.26, "bonded": "Mo to 3 Mo; N to 1 Mo; N to 2 Mo"}, "top": {"eV_against_the_top_on_the_structures_mesh": 0.0, "parting_Mo1–N15_Å": 3.12, "bonded": "Mo to 3 Mo; N to 1 Mo; N to 2 Mo"}, "after": {"eV_against_the_top_on_the_structures_mesh": -1.01, "parting_Mo1–N15_Å": 4.15, "bonded": "Mo to 4 Mo; N to 1 Mo (×2); N to 2 Mo"}}, "at_the_top": {"bonds_to_the_slab_Å": {"Mo1–Mo(s)": [2.54, 2.78, 3.07], "N31–Mo(s)": [2.03], "N32–Mo(s)": [2.08, 2.1]}, "own_bonds_Å": {"C2–C6": 1.53, "C6–C7": 1.54, "C6–C11": 1.54, "C6–N15": 1.47, "C18–C22": 1.54, "C22–C23": 1.53, "C22–C27": 1.54, "Mo1–N31": 1.91, "C22–N31": 1.47, "Mo1–N32": 1.83}, "bader_charge_e": -0.9, "bader_charges_e": {"Mo1": 1.09, "C2": 0.02, "C6": 0.39, "C7": 0.02, "C11": 0.02, "N15": -1.17, "C18": 0.01, "C22": 0.37, "C23": 0.02, "C27": 0.01, "N31": -1.13, "N32": -1.17}, "work_function_eV": {"clean": 4.16, "with_it": 3.41}, "d_band_centre_of_the_bonded_atoms_when_clean_eV": -0.31, "largest_move_of_a_slab_atom_Å": 0.26, "wavenumbers_cm-1": "549i 32 44 48 49 57 66 85 103 121 130 180 186 204 217 237 240 275 278 282 298 313 320 342 351 354 388 425 434 437 488 494 502 568 641 741 745 772 883 892 895 902 920 926 934 934 974 985 1008 1019 1046 1153 1190 1193 1202 1203 1258 1304 1327 1344 1348 1353 1374 1405 1411 1420 1422 1425 1428 1432 1441 1446 1447 1449 1461 1515 2793 2882 2910 2927 2930 2935 2962 2966 2977 2993 2995 2997 2999 3003 3005 3009 3018 3020 3279 3477", "structure_Å": "Mo1 0.00 0.00 1.81; C2 -2.70 -3.29 4.17; H3 -1.61 -3.27 4.30; H4 -2.94 -4.06 3.41; H5 -3.16 -3.59 5.12; C6 -3.23 -1.93 3.73; C7 -2.86 -0.85 4.76; H8 -3.34 -1.05 5.73; H9 -1.77 -0.82 4.91; H10 -3.19 0.14 4.42; C11 -4.76 -1.97 3.56; H12 -5.13 -1.00 3.18; H13 -5.25 -2.18 4.51; H14 -5.04 -2.75 2.83; N15 -2.60 -1.60 2.45; H16 -1.94 -2.24 2.01; H17 -2.84 -0.74 1.93; C18 -0.24 3.79 3.16; H19 -1.24 3.35 3.29; H20 -0.03 4.46 4.00; H21 -0.26 4.39 2.23; C22 0.83 2.69 3.04; C23 2.21 3.32 2.87; H24 2.98 2.55 2.70; H25 2.20 4.02 2.00; H26 2.49 3.93 3.74; C27 0.82 1.82 4.32; H28 -0.17 1.35 4.45; H29 1.59 1.04 4.25; H30 1.02 2.43 5.21; N31 0.50 1.84 1.89; N32 1.51 -0.89 1.27; Mo(s) -1.33 -0.16 -0.35; Mo(s) 0.78 1.85 -0.12; Mo(s) 0.76 -2.19 -0.20; Mo(s) 2.81 -0.30 -0.24"}}, "notes": ["Whatever has over nine atoms other than H is in a wider cell than the rest. Each energy is taken against its own cell's clean slab."], "doubts": ["Some of these results are doubtful; see the notes after them."], "notes_on_the_results": {"doubts": ["Mo((CH3)3CN)N* had the program's warning on its electronic state: density in vacuum."]}, "run_times": ["a search for a fragment's poses with the learned potential PET-MAD (194 atoms): 3,561 s on 16 vCPUs (Intel Xeon).", "a search for a step's saddles with the learned potential PET-MAD (194 atoms): 4,444 s on 16 vCPUs (Intel Xeon).", "rev-vdW-DF2 search for a saddle and its ends in our DFT code, with the learned potential PET-MAD choosing the steps, 2 runs (194 atoms): 3,794 to 8,127 s each on 16 vCPUs (AMD EPYC, Intel Xeon).", "rev-vdW-DF2 relaxation of a slab in our DFT code (162 atoms): 446 s on 16 vCPUs (Intel Xeon).", "rev-vdW-DF2 single point on a slab in our DFT code, with a search for lower electronic states, 3 runs (162 to 194 atoms): 199 to 1,276 s each on 16 vCPUs (AMD EPYC, Intel Xeon).", "r²SCAN+rVV10 single point on a slab in our DFT code, with a search for lower electronic states, 2 runs (162 to 194 atoms): 277 to 519 s each on 16 vCPUs (AMD EPYC, Intel Xeon).", "optB88-vdW single point on a slab in our DFT code, with a search for lower electronic states, 2 runs (162 to 194 atoms): 121 to 429 s each on 16 vCPUs (AMD EPYC, Intel Xeon).", "RPBE single point on a slab in our DFT code, with a search for lower electronic states, 2 runs (162 to 194 atoms): 101 to 354 s each on 16 vCPUs (Intel Xeon).", "searches for saddles and their ends with a learned potential, and not DFT (194 atoms): 30 s on one shared H100.", "rev-vdW-DF2 force constants of an adsorbate by finite differences in our DFT code, 6 runs (194 atoms): 1,520 to 5,876 s each on 16 vCPUs (AMD EPYC, Intel Xeon)."]}